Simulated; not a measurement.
{"formula": "EuYbH2Br2", "space_group": "P4mm", "property": "electric field gradients and quadrupole couplings", "method": {"name": "r²SCAN", "program": "dft", "known_error": "In our tests on 74 crystals, none a known magnet or with a U, 83 quadrupole couplings lay typically 10% from the measured ones, but small ones can be far off, and in four salts with nearly degenerate d orbitals Fe's Mössbauer splittings were mostly 1.6 to 3 times too large."}, "notes": ["The gradients are for atoms at rest. Vzz is the tensor's principal value of largest size. A coupling is the size of eQVzz/h, for the isotope's tabulated quadrupole moment Q (Stone, IAEA, INDC(NDS)-0833, 2021). A site's number counts its element's sites in the structure's order.", "Spin–orbit coupling is left out, which can move the gradients at and beside Eu and Yb. In our tests it moved some heavy elements' by next to nothing, and Bi's in Bi₂Se₃ by over half.", "We haven't compared a gradient at Eu with measurement, so the known error doesn't cover it.", "The gradients are those of the magnetic state, whose order, uneven filling of the orbitals or slight distortion can give a site a gradient or an asymmetry that the structure's symmetry forbids. Where it makes a site's atoms differ, the largest is given. An NQR line leaves out the hyperfine field of that order, which would split it.", "Our tests had no ²H.", "The remaining notes are on the crystal's structure and ground state.", "r²SCAN can make the volume of a compound of divalent Eu 5% too small. r²SCAN binds trivalent Yb too weakly, by about 0.6 eV for each Yb atom beyond its usual error, and divalent YbCl₂ by 0.4, in our tests against measurement.", "r²SCAN puts europium's and ytterbium's filled 4f states too high, so the real gap may be much wider than r²SCAN's.", "With spin–orbit coupling a gap in r²SCAN is usually too narrow, so it needn't be nearer the real one than the gap without.", "r²SCAN can choose the wrong magnetic order, or give one to a crystal that really has none."], "caution": "Some of these results are doubtful; see the notes after them.", "structure": {"cell": {"a": 3.937, "c": 7.821}, "sites": [["Eu", "1a", 0, 0, 0], ["Yb", "1b", 0.5, 0.5, 0.3386], ["H", "2c", 0.5, 0, 0.1783], ["Br", "1a", 0, 0, 0.5], ["Br", "1b", 0.5, 0.5, 0.83]], "relaxed_in": "r²SCAN", "starting_structure": "a calculated one from the Open Quantum Materials Database"}, "values": {"sites": {"Eu": {"Vzz_1e21_V_per_m2": 5.55, "asymmetry": 0.0, "isotope": "151Eu", "quadrupole_coupling_size_MHz": 121, "highest_NQR_line_MHz": 36.3}, "Yb": {"Vzz_1e21_V_per_m2": null}, "H": {"Vzz_1e21_V_per_m2": 0.023, "asymmetry": 0.82, "isotope": "2H", "quadrupole_coupling_size_MHz": 0.0016, "highest_NQR_line_MHz": 0.0015}, "Br1": {"Vzz_1e21_V_per_m2": -4.89, "asymmetry": 0.0, "Vzz_axis": "along c", "isotope": "79Br", "quadrupole_coupling_size_MHz": 36.5, "highest_NQR_line_MHz": 18.2}, "Br2": {"Vzz_1e21_V_per_m2": -1.16, "asymmetry": 0.0, "Vzz_axis": "along c", "isotope": "79Br", "quadrupole_coupling_size_MHz": 8.69, "highest_NQR_line_MHz": 4.35}}}, "ground_state": {"method": "r²SCAN", "program": "dft", "energy_above_hull_meV_per_atom": 17, "magnetic_order": "ferromagnetic", "kind_of_order_is_decided_in_this_method": false}, "notes_on_the_results": {"notes": ["In 10²¹ V/m², Vzz comes out as +8.62 (asymmetry 0.00) at Yb. That isn't given as a value, since the f shell may be partly filled, and this calculation can't be relied on for which of its orbitals are filled.", "By Löwdin's projections, Br1's p orbital along the axis of Vzz holds 1.79 electrons, and the two across it 1.76 each on average; Br2's p orbital along the axis of Vzz holds 1.79 electrons, and the two across it 1.76 each on average. These counts move charge from anions to cations, so they compare only between sites with like neighbours, and to about 0.03 electron. In our tests an imbalance of under 0.2 electron followed the gradient poorly.", "Where the asymmetry is near 1, Vzz's sign and axis say little.", "The remaining notes are on the crystal's structure and ground state.", "The magnetic order is undecided, since the lowest states are too close to rank with confidence."]}, "run_times": {"this_property": ["r²SCAN single point with electric field gradients (6 atoms, 512 k-points, spin-polarised): 82 s on 4 vCPUs (Intel Xeon).", "r²SCAN single point (6 atoms, 512 k-points, spin-polarised): 86 s on 4 vCPUs (Intel Xeon).", "Together these used 11 vCPU-minutes."]}}